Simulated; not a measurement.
{"formula": "C12H22ClNO4", "space_group": "P2_1", "property": "orbital make-up of the electronic states", "method": {"name": "r²SCAN+rVV10, with Löwdin's projections of the states", "program": "our DFT code", "known_error": "In our tests on 61 crystals, our DFT code and VASP agreed within 0.05 eV on a centre and 1 point on a share nine times in ten, but another choice of orbitals often changes a share by 10 to 60% of itself, and typically moves a centre by 0.1 eV, or by 0.3 for an early metal's d and 0.7 for a metal's p."}, "notes": ["Our DFT code projects the states on free atoms' orbitals, made orthogonal by Löwdin's method, and our own script averages over energy, so counts and shares are approximate.", "A shell's centre is the mean energy of the middle 80% of its filled states, over all its element's atoms, and its marks are the means around their 10% and 90% points. Its count includes its share of the bonds, so a formally empty shell has one too.", "What a shell has below the lowest energy that is counted, as in the 2s bands of N, O and F, is left out, so its count can be short.", "Energies are from the valence-band top, and states are counted down to −12 eV. A shell may have gaps between its marks, so its centre is a mean and needn't be a level. Weight in a distant band can pull a mark far out, and the centre too.", "The shares of the highest filled and the lowest empty state are means over any states that are degenerate with them. Those within 0.3 eV can differ, since a flatter band nearby can outweigh that state.", "The rest of the states lies in shells that aren't named, such as most elements' outer s, or in no orbital, as between the atoms.", "The remaining notes are on the crystal's structure and ground state.", "In a crystal of molecules, the gap in r²SCAN+rVV10 was typically 35 to 45% narrower than by G₀W₀ in our tests."], "structure": {"cell": {"a": 6.165, "b": 7.73, "c": 13.803, "beta": 100.13}, "sites": [["C", "2a", -0.009, 0, 0.3169], ["C", "2a", 0.0131, 0.5832, 0.5833], ["C", "2a", -0.0011, 0.6072, 0.3129], ["C", "2a", 0.0087, 0.612, 0.992], ["C", "2a", 0.0471, 0.6518, 0.2102], ["C", "2a", 0.1757, 0.8676, 0.3216], ["C", "2a", 0.1747, 0.5149, 0.1646], ["C", "2a", 0.2123, 0.1571, 0.4604], ["C", "2a", 0.3917, 0.0192, 0.4677], ["C", "2a", 0.3982, 0.9416, 0.3664], ["C", "2a", 0.4011, 0.4782, 0.2253], ["C", "2a", 0.4781, 0.8283, 0.8116], ["H", "2a", 0.0198, 0.0989, 0.2638], ["H", "2a", 0.0599, 0.4869, 0.5325], ["H", "2a", 0.0604, 0.6351, 0.9217], ["H", "2a", 0.0355, 0.4733, 0.3349], ["H", "2a", 0.0998, -0.0001, 0.0136], ["H", "2a", 0.0786, 0.223, 0.9857], ["H", "2a", 0.1076, 0.1798, 0.8394], ["H", "2a", 0.0747, 0.3981, 0.1524], ["H", "2a", 0.1392, 0.6844, 0.5907], ["H", "2a", 0.1668, 0.4396, 0.7138], ["H", "2a", 0.1744, 0.132, 0.6838], ["H", "2a", 0.2068, 0.2135, 0.5325], ["H", "2a", 0.2533, 0.2632, 0.4138], ["H", "2a", 0.3083, 0.6887, 0.0753], ["H", "2a", 0.3033, 0.4893, 0.0331], ["H", "2a", 0.3569, 0.916, 0.5174], ["H", "2a", 0.3824, 0.4476, 0.301], ["H", "2a", 0.4404, 0.0413, 0.3167], ["H", "2a", 0.4676, 0.0981, 0.134], ["H", "2a", 0.4475, 0.5736, 0.5009], ["H", "2a", 0.4796, 0.3383, 0.6299], ["H", "2a", 0.496, 0.0934, 0.7715], ["O", "2a", 0.14, 0.7179, 0.3773], ["O", "2a", 0.1807, 0.8035, 0.225], ["O", "2a", 0.281, 0.8276, 0.8111], ["O", "2a", 0.3874, 0.1978, 0.1578], ["N", "2a", 0.2101, 0.5778, 0.0657], ["Cl", "2a", 0.44, 0.374, 0.923]], "relaxed_in": "r²SCAN+rVV10", "starting_structure": "a measured one from the Crystallography Open Database"}, "values": {"filled_shells": {"C 2p": {"electrons_per_atom": 2.8, "centre_eV": -4.61, "lower_mark_eV": -8.5, "upper_mark_eV": -1.8}, "H 1s": {"electrons_per_atom": 0.7, "centre_eV": -4.82, "lower_mark_eV": -9.3, "upper_mark_eV": -1.7}, "O 2p": {"electrons_per_atom": 4.6, "centre_eV": -3.61, "lower_mark_eV": -8.4, "upper_mark_eV": -0.5}, "N 2p": {"electrons_per_atom": 3.4, "centre_eV": -7.03, "lower_mark_eV": -9.7, "upper_mark_eV": -3.1}, "Cl 3p": {"electrons_per_atom": 5.7, "centre_eV": -0.89, "lower_mark_eV": -1.8, "upper_mark_eV": -0.6}}, "shares_within_0.3_eV_of_the_valence_band_top_percent": {"O 2p": 53, "C 2p": 30, "H 1s": 9, "Cl 3p": 4, "the rest": 4}, "shares_within_0.3_eV_of_the_conduction_band_bottom_percent": {"C 2p": 50, "O 2p": 33, "H 1s": 9, "the rest": 7}, "shares_of_the_highest_filled_state_percent": {"O 2p": 50, "C 2p": 32, "H 1s": 10, "Cl 3p": 4, "the rest": 3}, "shares_of_the_lowest_empty_state_percent": {"C 2p": 50, "O 2p": 33, "H 1s": 9, "the rest": 8}}, "ground_state": {"method": "r²SCAN+rVV10", "program": "our DFT code", "energy_above_hull_meV_per_atom": 135, "magnetic_order": "none"}, "notes_on_the_results": {"notes": ["The remaining notes are on the crystal's structure and ground state.", "Its volume ends 6% smaller than in the measured structure from which it began. The calculation leaves out thermal and zero-point expansion."]}, "run_times": {"this_property": ["Our DFT code, r²SCAN+rVV10 single point with density of states (80 atoms, 48 k-points, 252-point k-mesh for the density of states): 2.0 min on 16 vCPUs (AMD EPYC)."]}}